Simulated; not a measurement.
{"formula": "CaYCu4", "space_group": "Immm", "property": "Bader charges", "method": {"name": "r²SCAN, with Bader's analysis of the density", "program": "our DFT code", "known_error": "In our tests on over 100 crystals, our DFT code's and VASP's mean charges of an element differed by 0.01 e in the median, and by about 0.3 e at most, in perchlorates, where our DFT code's match a calculation with all the electrons."}, "notes": ["A Bader charge is not an oxidation state: in a salt it's usually smaller, and in an alloy it also counts how the atoms share the space.", "Our own script averages the atoms' charges, and gives any maximum of the density on a bond between two like atoms of a non-metal or metalloid to those atoms.", "Electrons between the atoms, as in an electride, count as an atom's unless the density has a maximum there."], "structure": {"cell": {"a": 4.165, "b": 7.206, "c": 7.499}, "sites": [["Ca", "2a", 0, 0, 0], ["Y", "2c", 0.5, 0.5, 0], ["Cu", "8l", 0, 0.333, 0.2411]], "relaxed_in": "r²SCAN", "starting_structure": "a calculated one from the Alexandria database"}, "values": {"mean_charges_e": {"Ca": 1.38, "Y": 1.69, "Cu": -0.77}, "mean_basin_volumes_Å3": {"Ca": 13.7, "Y": 16.3, "Cu": 20.6}}, "ground_state": {"method": "r²SCAN", "program": "our DFT code", "energy_above_hull_meV_per_atom": 38, "magnetic_order": "none"}, "run_times": {"this_property": ["Our DFT code, r²SCAN single point with Bader charges (6 atoms, 768 k-points): 27 s on 4 vCPUs (Intel Xeon)."]}}